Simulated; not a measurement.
{"formula": "BaSn2Ge2", "space_group": "I4/mmm", "property": "electric field gradients and quadrupole couplings", "method": {"name": "r²SCAN", "program": "dft", "known_error": "In our tests on 74 crystals, 83 quadrupole couplings of various elements lay typically 10% from the measured ones, and within 25% four times in five, though small ones can be far off."}, "notes": ["The gradients are for atoms at rest. Vzz is the tensor's principal value of largest size. A coupling is the size of eQVzz/h, for the isotope's tabulated quadrupole moment Q (Stone, IAEA, INDC(NDS)-0833, 2021).", "Spin–orbit coupling is left out, which can move the gradients at and beside Sn. In our tests it moved some heavy elements' by next to nothing, and Bi's in Bi₂Se₃ by over half."], "caution": "Some of these results are doubtful; see the notes after them.", "structure": {"cell": {"a": 5.045, "c": 11.244}, "sites": [["Ba", "2a", 0, 0, 0], ["Sn", "4d", 0, 0.5, 0.25], ["Ge", "4e", 0, 0, 0.3757]], "relaxed_in": "r²SCAN", "starting_structure": "a calculated one from the Alexandria database"}, "values": {"sites": {"Ba": {"Vzz_1e21_V_per_m2": -2.4, "asymmetry": 0.0, "Vzz_axis": "along c", "isotope": "137Ba", "quadrupole_coupling_size_MHz": 13.7, "highest_NQR_line_MHz": 6.86}, "Sn": {"Vzz_1e21_V_per_m2": -11.5, "asymmetry": 0.0}, "Ge": {"Vzz_1e21_V_per_m2": 1.35, "asymmetry": 0.0, "isotope": "73Ge", "quadrupole_coupling_size_MHz": 6.41, "highest_NQR_line_MHz": 1.07}}}, "ground_state": {"method": "r²SCAN", "program": "dft", "energy_above_hull_meV_per_atom": 161, "magnetic_order": "none"}, "notes_on_the_results": {"notes": ["At Sn and Ge, a coarser mesh of k-points may change the gradient by up to a quarter, or by 0.04 × 10²¹ V/m² where it is small."]}, "run_times": {"this_property": ["r²SCAN single point with electric field gradients (5 atoms, 3,200 k-points): 10 s on 16 vCPUs (AMD EPYC).", "r²SCAN single point with electric field gradients (5 atoms, 1,600 k-points): 17 s on 4 vCPUs (AMD EPYC).", "Together these used 3.8 vCPU-minutes."]}}